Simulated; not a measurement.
{"formula": "Cs3K2NpO6", "space_group": "C2/m", "property": "Mössbauer parameters", "of": {"nucleus": "237Np"}, "method": {"name": "r²SCAN", "program": "dft", "known_error": "In our tests its isomer shifts missed 6 measured ones by 6 mm/s on average, of a range of 92."}, "notes": ["The parameters are for atoms at rest. They are calculated with harder PAW data than usual. Velocities are for the γ ray of 59.54 keV. The coupling is eQVzz, for the ground level's tabulated quadrupole moment Q of +3886 mb (Stone, IAEA, INDC(NDS)-0833, 2021).", "The isomer shift is against NpAl₂, from the density at the nucleus by a straight line that is fitted to the measured shifts of 6 sites. So few sites, of which only one is in a metal, make the known error itself unsure. The one of Np(VI) was missed by 16 mm/s when it was left out of the fit. We haven't compared this nucleus's calculated couplings with measured ones.", "Spin–orbit coupling is left out, which can move the gradients at and beside Np. In our tests it moved some heavy elements' by next to nothing, and Bi's in Bi₂Se₃ by over half.", "The remaining notes are on the crystal's structure and ground state.", "Where empty 5f levels set the gap, that in r²SCAN can be far narrower than a hybrid functional's, and we haven't tested it against measurement.", "With spin–orbit coupling a gap in r²SCAN is usually too narrow, so it needn't be nearer the real one than the gap without."], "structure": {"cell": {"a": 6.655, "b": 11.506, "c": 6.906, "beta": 107.85}, "sites": [["Cs", "2a", 0, 0, 0], ["Cs", "4g", 0, 0.3268, 0], ["K", "4h", 0, 0.1661, 0.5], ["Np", "2d", 0, 0.5, 0.5], ["O", "4i", 0.313, 0, 0.6868], ["O", "8j", 0.1843, 0.3754, 0.6756]], "relaxed_in": "r²SCAN", "starting_structure": "a calculated one from the Alexandria database"}, "values": {"sites": {"Np": {"isomer_shift_mm_per_s": -80, "quadrupole_coupling_mm_per_s": -8.36, "Vzz_1e21_V_per_m2": -4.27, "asymmetry": 0.33, "Vzz_axis": "at 71° to its shortest bond (to O)"}}}, "ground_state": {"method": "r²SCAN", "program": "dft", "energy_above_hull_meV_per_atom": 7, "magnetic_order": "none"}, "run_times": {"this_property": ["r²SCAN single point with electric field gradients (12 atoms, 180 k-points, 800 eV cutoff): 2.1 min on 4 vCPUs (Intel Xeon)."]}}